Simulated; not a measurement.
{"formula": "Li2Fe(AsO4)(CO3)", "space_group": "P2_1/m", "property": "orbital make-up of the electronic states", "method": {"name": "r²SCAN+U (U = 2.5 eV on Fe), with Löwdin's projections of the states", "program": "our DFT code", "known_error": "In our tests on eleven compounds of Cr to Ni, VASP's U, which acts on other orbitals than our DFT code's, gave the d states 1 to 9 points more of the valence edge, in one made the lowest empty state another band's, and moved the d states' centre up by up to 0.4 eV and the anion's p down by up to 0.6 in the five where those were compared, while another choice of orbitals often changes a share by 10 to 60% of itself."}, "notes": ["Our DFT code projects the states on free atoms' orbitals, made orthogonal by Löwdin's method, and our own script averages over energy, so counts and shares are approximate.", "A shell's centre is the mean energy of the middle 80% of its filled states, over all its element's atoms, and its marks are the means around their 10% and 90% points. Its count includes its share of the bonds, so a formally empty shell has one too.", "What a shell has below the lowest energy that is counted, as in the 2s bands of N, O and F, is left out, so its count can be short.", "Energies are from the valence-band top, and states are counted down to −12 eV, or −17 for As 4s. A shell may have gaps between its marks, so its centre is a mean and needn't be a level. Weight in a distant band can pull a mark far out, and the centre too.", "The U lowers the filled states of the shell that it acts on and raises the empty ones, so these figures depend on its size.", "The shares of the highest filled and the lowest empty state are means over any states that are degenerate with them. Those within 0.3 eV can differ, since a flatter band nearby can outweigh that state.", "The rest of the states lies in shells that aren't named, such as most elements' outer s, or in no orbital, as between the atoms. Most metals' empty p shells aren't projected on, so their neighbours' counts and shares take in part of that weight.", "The remaining notes are on the crystal's structure and ground state.", "In our tests on oxides, the gap in r²SCAN with a U missed measured ones by 0.5 eV on average, and was about as often too wide as too narrow.", "r²SCAN+U can choose the wrong magnetic order, or give one to a crystal that really has none."], "values": {"filled_shells": {"Fe 3d": {"electrons_per_atom": 5.6, "centre_eV": -5.8, "lower_mark_eV": -7.4, "upper_mark_eV": -1.9}, "C 2p": {"electrons_per_atom": 1.4, "centre_eV": -5.89, "lower_mark_eV": -6.9, "upper_mark_eV": -5.1}, "As 4s": {"electrons_per_atom": 0.5, "centre_eV": -9.16, "lower_mark_eV": -9.6, "upper_mark_eV": -6.7}, "As 4p": {"electrons_per_atom": 1.2, "centre_eV": -5.24, "lower_mark_eV": -6.9, "upper_mark_eV": -3.0}, "O 2p": {"electrons_per_atom": 5.0, "centre_eV": -3.08, "lower_mark_eV": -6.9, "upper_mark_eV": -1.0}}, "shares_within_0.3_eV_of_the_valence_band_top_percent": {"O 2p": 92, "Fe 3d": 7, "the rest": 1}, "shares_within_0.3_eV_of_the_conduction_band_bottom_percent": {"Fe 3d": 90, "O 2p": 7, "As 4s": 1, "As 4p": 1, "the rest": 2}, "shares_of_the_highest_filled_state_percent": {"O 2p": 93, "Fe 3d": 6, "the rest": 1}, "shares_of_the_lowest_empty_state_percent": {"Fe 3d": 88, "O 2p": 7, "As 4s": 2, "the rest": 2}}, "structure": {"cell": {"a": 5.061, "b": 6.53, "c": 8.529, "beta": 93.19}, "sites": [["Li", "4f", 0.2074, 0.0138, 0.2946], ["Fe", "2e", 0.7853, 0.25, 0.1561], ["C", "2e", 0.7398, 0.25, 0.4476], ["As", "2e", 0.2773, 0.25, 0.9196], ["O", "2e", 0.1695, 0.25, 0.104], ["O", "2e", 0.5421, 0.25, 0.3421], ["O", "2e", 0.6125, 0.25, 0.9454], ["O", "2e", 0.707, 0.25, 0.5924], ["O", "2e", 0.9722, 0.25, 0.3898], ["O", "4f", 0.1691, 0.0469, 0.8157]], "relaxed_in": "r²SCAN+U (U = 2.5 eV on Fe)", "starting_structure": "a calculated one from the Materials Project"}, "ground_state": {"method": "r²SCAN+U", "program": "our DFT code", "energy_above_hull_meV_per_atom": 41, "magnetic_order": "antiferromagnetic"}, "run_times": {"this_property": ["Our DFT code, r²SCAN+U single point with density of states (48 atoms, 45 k-points, 396-point k-mesh for the density of states, spin-polarised): 15 min on 16 vCPUs (Intel Xeon)."]}}